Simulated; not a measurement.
{"material": "amorphous Ge₂₃Sb₂₃Se₅₄", "nominal_atomic_percent": {"Ge": 23.0, "Sb": 23.0, "Se": 54.0}, "how_its_cells_were_made": "A learned potential (a NEP) cooled 6 melts of about 100 atoms (starting temperature 1200 K) at 0.7 K/ps, under 0.3 GPa, and another, PET-MAD, annealed them. VASP, in r²SCAN+rVV10 without spin, then relaxed each glass's atoms and volume at 0 K. The melts were cooled under a load, which was chosen to bring six trial glasses near their measured densities. So fast a quench leaves more disorder than a real glass has, and the composition may really crystallise or unmix.", "cell": "Number 4 of 6. One cell's values scatter about the glass's.", "atoms_in_the_cell": {"Ge": 24, "Sb": 24, "Se": 56}, "structure": {"method": "A learned potential's quench, last relaxed in r²SCAN+rVV10 by our DFT code.", "cubic_cell_side_angstrom": 14.509, "positions_angstrom": {"Ge": [[8.91, 9.04, 12.13], [8.13, 0.11, 13.22], [13.76, 7.14, 12.95], [8.29, 2.49, 12.7], [8.35, 0.06, 9.6], [0.92, 5.49, 4.36], [5.8, 9.76, 14.15], [8.77, 12.14, 5.81], [10.11, 7.25, 5.45], [2.49, 0.3, 9.51], [14.32, 5.11, 10.09], [1.89, 13.01, 7.51], [2.57, 12.02, 4.33], [6.65, 7.27, 7.68], [4.06, 10.05, 6.52], [13.71, 11.44, 3.4], [13.13, 0.61, 7.53], [6.05, 14.2, 10.58], [3.32, 3.08, 2.63], [7.65, 10.75, 9.34], [10.38, 5.41, 13.85], [8.56, 3.89, 5.65], [5.06, 5.1, 4.4], [13.78, 1.55, 10.98]], "Sb": [[0.29, 8.23, 7.94], [13.19, 9.65, 11.23], [6.6, 3.7, 9.16], [12.88, 7.38, 3.21], [7.52, 8.16, 5.29], [7.76, 6.61, 12.18], [9.12, 14.42, 1.17], [7.05, 12.86, 2.41], [12.07, 11.29, 6.4], [10.35, 5.14, 7.15], [10.58, 0.55, 4.74], [3.3, 6.87, 0.0], [0.34, 14.25, 14.23], [4.69, 11.9, 10.33], [10.76, 12.47, 14.41], [0.68, 1.63, 4.73], [6.68, 2.81, 1.38], [12.85, 13.32, 1.6], [3.79, 8.91, 2.18], [14.02, 3.41, 1.46], [10.14, 9.98, 1.19], [3.32, 6.31, 9.79], [1.35, 10.15, 12.4], [5.07, 0.35, 1.59]], "Se": [[13.79, 11.64, 12.87], [10.91, 8.94, 13.44], [8.43, 6.45, 0.2], [12.74, 9.66, 1.75], [10.17, 3.05, 14.09], [0.89, 5.42, 12.16], [3.97, 7.27, 4.36], [9.41, 2.68, 3.8], [2.77, 14.19, 5.38], [7.36, 10.52, 6.81], [7.48, 13.9, 4.85], [6.97, 2.57, 6.87], [4.07, 11.17, 0.2], [4.74, 11.17, 4.31], [10.27, 5.87, 11.55], [12.99, 7.0, 9.46], [12.62, 3.43, 10.07], [12.33, 1.05, 2.72], [5.84, 14.07, 13.0], [7.56, 5.58, 4.21], [9.78, 9.73, 10.01], [1.4, 11.86, 2.29], [13.04, 14.17, 9.69], [1.33, 5.3, 1.9], [12.94, 1.17, 13.18], [9.47, 13.63, 11.53], [1.56, 1.97, 11.05], [6.13, 8.71, 9.46], [4.35, 12.36, 7.75], [12.33, 8.19, 5.7], [0.96, 8.35, 14.37], [10.19, 12.73, 7.64], [1.58, 10.57, 5.92], [6.32, 3.62, 13.23], [8.41, 5.9, 8.73], [4.99, 4.84, 1.81], [10.3, 11.21, 4.28], [13.98, 10.59, 8.79], [2.44, 8.69, 9.37], [11.3, 1.94, 6.81], [13.46, 13.47, 5.83], [7.63, 10.87, 13.09], [0.48, 2.03, 7.31], [4.71, 1.53, 9.81], [5.3, 1.8, 3.78], [1.39, 1.48, 1.44], [13.45, 3.86, 4.03], [2.53, 3.57, 5.03], [4.77, 5.79, 7.56], [4.93, 8.0, 12.75], [2.57, 13.04, 11.22], [6.36, 8.74, 1.72], [1.51, 5.04, 8.4], [10.43, 6.62, 3.15], [8.77, 2.53, 10.3], [12.49, 5.94, 0.4]]}}, "density": {"method": "The volume that VASP's r²SCAN+rVV10 gave after the learned potential's quench.", "known_error": "It was about 4% under the measured density in 32 chalcogenide glasses and films.", "g_per_cm3": 4.94}, "thermal_conductivity": {"method": "Calculated by the harmonic theory of Allen and Feldman, in r²SCAN+rVV10 without spin, by our plane-wave PAW DFT code. That relaxed the cell's atoms again at its volume, to 0.003 eV/Å, and found its force constants by perturbation theory, at 300 eV and Γ. They were interpolated to 4×4×4 wavevectors, with the long-ranged forces of the Born charges. A mode's diffusivity sums its couplings to the others by the heat flux, and we gave that sum's delta function a Gaussian's standard deviation of 0.36 meV, which is four spacings of the lower half of the modes. The modes have Bose–Einstein statistics, and the structure is frozen at every temperature. Anharmonicity, the long free paths of sound waves, any electrons' heat and a film's interfaces are left out.", "known_error": "It usually reads low, and it failed its check on changes. For about 35 chalcogenide glasses and films at room temperature, it gave a median of about 0.75 of the measured value, and 0.6 to 1.15 for eight in ten. Most bulk selenides read about 0.7, as did Ge₂Sb₂Te₅, the best-measured film, while one laboratory's films and two Te-rich glasses mostly read high. It followed the changes among bulk Ge–Ga–Se glasses, but among like tellurides it did worse than assuming none. Other temperatures are unchecked, and many such glasses soften or crystallise below 600 K.", "at_300_k_w_per_m_k": 0.153, "along_x_y_and_z_at_300_k_w_per_m_k": [0.149, 0.162, 0.149], "by_temperature_w_per_m_k": {"100 K": 0.139, "150 K": 0.147, "200 K": 0.151, "250 K": 0.152, "300 K": 0.153, "400 K": 0.154, "500 K": 0.155, "600 K": 0.155}}, "dielectric_response": {"method": "Perturbation theory in r²SCAN+rVV10 by our DFT code, on one shifted k-point, with the ions' part from the harmonic modes at Γ. One soft mode can dominate that part in a cell.", "known_error": "These weren't checked against measurements, and defect levels in a quenched cell's gap can inflate them. In 99 chalcogenide cells the electronic constant was a median 6% above that of a method in VASP, and the static one 9%.", "electronic_dielectric_constant": 10.7, "static_dielectric_constant": 23.6, "mean_born_charges_e": {"Ge": 2.24, "Sb": 2.34, "Se": -1.96}}, "run_times": ["r²SCAN+rVV10 relaxation, perturbation theory with a field and Allen–Feldman sums in our DFT code (104 atoms): 1,166 s on 16 vCPUs (AMD EPYC)."]}